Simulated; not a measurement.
{"material": "amorphous SiO₂/largely crystalline HfO₂ with an oxide layer of 50% Ta and 50% W, at 3.6×10¹⁴ cations/cm²", "family": "thinner and thicker dipole layers between amorphous silica and largely crystalline hafnia", "design": {"dopant": "W", "codopant": "Ta", "share": 50, "cations": 4}, "added_cations_1e14_per_cm2": {"Ta": 1.81, "W": 1.81}, "method": "Learned potentials made this structure. NEP89 quenched the two films, and PET-MAD relaxed them, and then, with every mass set to 25 u, melted the middle of the stack at 5000 K, held it at 3200 K for 4.5 ps, cooled it to 1400 K in 9 ps and then to 100 K, and relaxed it. r²SCAN at 500 eV (PAW, Γ point, dipole correction) then relaxed it for up to 12 steps, towards 0.12 eV/Å. Atoms tagged 0 stayed where the potentials put them, and those tagged 2 moved as one body. The undoped stacks' and crystalline oxides' values were calculated beforehand in the DFT code, with the same PAW files. A threshold shift is the vacuum step of a blank, which is the same stack with a layer of HfO₂, less this stack's. The blank's layer has as many cations as this one. What HSE06 adds to the blank is taken from a blank with eight. No cell was tested for whether bonds still join the silica to the hafnia.", "check_against_measurements": "At this dose the method failed its check. With La, Al and Y, mean shifts from the blank were 0.165 V off, where predicting no shift gives 0.166, though the three came out in the measured order. From the stack with no layer, which wasn't the check's zero, they were 0.05 V off. The measured values were interpolated or scaled from other doses, and the other elements and quantities are unchecked at this one. Measured with Ta alone, in other stacks: about +0.1 V from a cap of unknown dose (Sato et al., VLSI Symposium 2008). No measured shift was compared for W.", "limits": "There is no silicon channel, gate metal or fixed charge, and the layer was put at the interface by hand. The potentials have no explicit long-range electrostatics. PET-MAD's energies favour large dipoles more than r²SCAN's do, so it probably exaggerates differences between layers. The slab's free faces can set its gap. The melt's height is fixed by an assumed volume for each oxide, which the added thickness mostly repeats.", "note": "This is one small glass. Its step scatters from glass to glass by 0.6 to 1.2 V, depending on the layer, so only the mean of many is a prediction. A state's shares are as the DFT code divides it among the atoms, and another division would give other shares.", "zero_of_the_shifts": "The blank only adds HfO₂ to HfO₂, which should shift nothing, yet its vacuum step lies 0.21 ± 0.05 V from that of the stack with no layer, for an unknown cause. So the zero of these shifts is unsure by about that much, and those from the blank were mostly more negative than the measured ones. This layer's mean shift is negative from the blank and positive from the stack with no layer, so the calculation doesn't show which way it moves a threshold.", "threshold_shift_of_all_cells_V": {"mean": -0.165, "standard_error": 0.078, "cells": 126, "mean_from_the_stack_with_no_layer": 0.047}, "r2SCAN": {"vacuum_step_hafnia_less_silica_eV": -2.151, "slab_gap_eV": 2.37, "highest_filled_state_shares": {"Si": 0.03, "O": 0.96, "Hf": 0.0, "W": 0.01, "Ta": 0.0}, "lowest_empty_state_shares": {"Si": 0.0, "O": 0.4, "Hf": 0.06, "W": 0.5, "Ta": 0.05}, "threshold_shift_V": 1.549, "largest_force_left_eV_per_angstrom": 0.137, "dopants": {"Ta": {"effective_coordination_number": 4.93, "oxygen_bond_angstrom": 1.927, "share_of_its_oxygens_on_Si": 0.56, "share_of_its_oxygens_on_Hf": 0.22}, "W": {"effective_coordination_number": 4.57, "oxygen_bond_angstrom": 1.833, "share_of_its_oxygens_on_Si": 0.4, "share_of_its_oxygens_on_Hf": 0.4}}, "Si_O_Si_bridges": 42, "oxygens_on_one_Si": 12, "O_O_bonds": 0}, "structure_from_the_learned_potentials": {"cell_angstrom": [10.5, 10.5, 28.0], "elements": "Si Si O O O O O Si O O Si O O O Si O O O Si O O Si Si O O O O Si O O O O Si O Si O Si O Si O O O O O Si O Si Si Si O O Si Si O O O O O O Si O O O O O Si O Si Si O Si O O O O Hf O Hf Hf Hf O O O O O O Hf Hf Hf O O O Hf Hf Hf O O O O O Hf O O O O Hf Hf O O Hf O Hf O O O Hf Hf O O O Hf Hf O O Hf O Hf Hf O Hf O Hf O O O O O O O O O O O O O O O W W O O O O Ta O Ta O O O", "tags": "000111010100000011001001000110110001111011011111100000000101101100010110222122122112112112122112112122221111222212121212121111222122111111112222111111111111111", "positions_angstrom": [[7.484, 8.54, 5.987], [7.099, 0.85, 5.976], [1.597, 6.34, 5.645], [5.958, 1.926, 11.318], [0.458, 5.177, 12.699], [5.086, 8.58, 13.264], [4.735, 9.194, 8.654], [9.791, 8.188, 9.152], [6.748, 2.186, 5.11], [0.304, 8.248, 10.378], [2.865, 2.581, 6.112], [6.34, 3.605, 7.22], [8.898, 7.745, 6.034], [1.711, 3.65, 5.676], [1.023, 4.974, 6.287], [5.766, 0.5, 6.876], [1.197, 5.95, 10.206], [8.55, 5.827, 11.597], [5.43, 6.338, 5.751], [4.28, 2.982, 5.472], [6.606, 5.378, 9.66], [6.027, 9.98, 8.126], [9.657, 0.68, 7.806], [9.363, 3.2, 11.736], [5.428, 6.012, 7.366], [2.886, 7.628, 7.602], [1.308, 4.886, 7.889], [6.209, 3.702, 10.515], [9.941, 4.175, 9.641], [9.919, 5.189, 6.095], [6.589, 0.383, 9.294], [10.022, 7.128, 14.163], [6.574, 5.019, 8.003], [10.076, 2.051, 8.6], [5.82, 3.424, 5.679], [2.132, 3.594, 9.924], [7.091, 0.731, 10.761], [9.792, 2.581, 18.147], [0.87, 6.4, 13.71], [6.456, 7.503, 5.321], [3.578, 1.605, 10.342], [8.619, 1.186, 10.666], [7.07, 8.876, 7.535], [6.371, 7.373, 11.273], [7.532, 6.534, 10.538], [7.554, 3.189, 9.738], [9.43, 4.647, 12.398], [4.282, 1.819, 11.795], [6.424, 8.549, 12.374], [3.097, 2.569, 7.712], [2.08, 8.963, 5.516], [1.762, 10.338, 6.346], [2.645, 7.499, 5.997], [8.332, 1.097, 6.996], [2.472, 10.2, 7.79], [7.482, 9.965, 5.176], [10.321, 6.966, 8.046], [8.346, 7.568, 9.633], [4.007, 6.961, 5.308], [0.962, 4.569, 9.393], [2.744, 8.767, 10.067], [2.395, 1.121, 5.592], [9.511, 9.721, 8.62], [4.852, 3.629, 9.562], [0.201, 0.15, 6.676], [9.241, 6.435, 6.924], [7.943, 5.784, 7.616], [9.158, 2.721, 10.066], [3.154, 8.936, 8.524], [3.836, 0.575, 12.688], [3.411, 2.851, 9.292], [5.884, 4.93, 5.023], [5.538, 3.946, 20.96], [5.54, 7.447, 20.954], [8.066, 0.453, 21.154], [0.29, 7.315, 18.818], [8.063, 7.451, 21.151], [4.282, 0.446, 22.538], [5.479, 0.616, 18.846], [9.531, 3.949, 22.55], [2.812, 7.443, 21.145], [4.315, 5.289, 18.313], [6.728, 5.728, 19.352], [0.291, 0.459, 20.956], [4.596, 2.429, 18.082], [1.527, 5.745, 19.344], [4.283, 3.944, 22.543], [4.299, 10.072, 14.267], [2.304, 9.135, 17.248], [5.572, 2.198, 22.917], [6.28, 3.017, 14.571], [0.287, 3.947, 20.966], [9.532, 7.45, 22.538], [7.932, 5.873, 17.644], [0.564, 3.957, 18.826], [3.132, 2.192, 22.972], [2.899, 9.328, 15.349], [1.348, 0.749, 16.702], [0.323, 9.201, 22.9], [9.292, 9.972, 17.309], [1.7, 9.197, 21.433], [0.29, 7.445, 20.956], [2.816, 0.45, 21.147], [3.133, 9.194, 22.958], [6.729, 2.142, 19.364], [9.876, 1.214, 16.835], [5.79, 3.888, 18.768], [7.004, 4.189, 17.252], [8.382, 5.705, 22.971], [9.535, 0.451, 22.541], [5.542, 0.457, 20.958], [1.696, 2.197, 21.446], [1.803, 5.931, 14.91], [5.571, 9.198, 22.905], [1.817, 2.307, 19.27], [6.948, 5.699, 21.443], [2.729, 1.955, 17.598], [8.063, 3.95, 21.163], [6.142, 4.415, 11.958], [3.133, 5.7, 22.969], [5.034, 7.071, 18.857], [6.95, 9.201, 21.442], [3.627, 0.07, 18.144], [8.225, 7.141, 16.052], [7.644, 8.919, 17.563], [6.586, 0.309, 17.104], [4.28, 7.444, 22.533], [1.695, 5.694, 21.445], [8.384, 9.2, 22.969], [2.82, 5.724, 16.572], [0.322, 5.701, 22.917], [6.948, 2.201, 21.448], [3.656, 7.64, 17.536], [4.129, 4.861, 15.25], [8.785, 7.693, 18.603], [6.508, 0.105, 14.309], [9.781, 5.378, 18.145], [6.314, 7.348, 17.426], [6.464, 9.292, 19.205], [1.431, 8.972, 19.16], [8.384, 2.199, 22.977], [5.571, 5.698, 22.91], [0.324, 2.196, 22.92], [2.812, 3.946, 21.16], [3.503, 6.496, 11.23], [4.084, 3.142, 12.721], [6.351, 5.884, 14.147], [6.508, 1.395, 15.455], [2.02, 7.329, 11.009], [8.339, 1.692, 15.626], [1.22, 7.385, 17.051], [8.728, 4.796, 13.877], [7.687, 8.195, 13.344], [8.174, 6.624, 14.247], [6.772, 9.98, 11.708], [5.256, 4.384, 13.774], [1.624, 7.559, 12.797], [4.628, 1.229, 15.621], [1.971, 3.926, 17.202]]}, "structure_after_r2SCAN": {"cell_angstrom": [10.5, 10.5, 28.0], "elements": "Si Si O O O O O Si O O Si O O O Si O O O Si O O Si Si O O O O Si O O O O Si O Si O Si O Si O O O O O Si O Si Si Si O O Si Si O O O O O O Si O O O O O Si O Si Si O Si O O O O Hf O Hf Hf Hf O O O O O O Hf Hf Hf O O O Hf Hf Hf O O O O O Hf O O O O Hf Hf O O Hf O Hf O O O Hf Hf O O O Hf Hf O O Hf O Hf Hf O Hf O Hf O O O O O O O O O O O O O O O W W O O O O Ta O Ta O O O", "tags": "000111010100000011001001000110110001111011011111100000000101101100010110222122122112112112122112112122221111222212121212121111222122111111112222111111111111111", "positions_angstrom": [[7.484, 8.54, 5.987], [7.099, 0.85, 5.976], [1.597, 6.34, 5.645], [5.956, 1.736, 11.35], [0.58, 4.888, 12.615], [5.095, 8.399, 13.177], [4.735, 9.194, 8.654], [9.811, 8.177, 9.144], [6.748, 2.186, 5.11], [0.368, 8.246, 10.336], [2.865, 2.581, 6.112], [6.34, 3.605, 7.22], [8.898, 7.745, 6.034], [1.711, 3.65, 5.676], [1.023, 4.974, 6.287], [5.766, 0.5, 6.876], [1.026, 5.898, 10.248], [8.602, 5.685, 11.675], [5.43, 6.338, 5.751], [4.28, 2.982, 5.472], [6.68, 5.27, 9.669], [6.027, 9.98, 8.126], [9.657, 0.68, 7.806], [9.428, 3.006, 11.692], [5.428, 6.012, 7.366], [2.886, 7.628, 7.602], [1.308, 4.886, 7.889], [6.227, 3.607, 10.486], [9.904, 4.124, 9.647], [9.919, 5.189, 6.095], [6.591, 0.358, 9.296], [10.171, 6.904, 13.965], [6.574, 5.019, 8.003], [10.076, 2.051, 8.6], [5.82, 3.424, 5.679], [2.119, 3.58, 9.917], [7.119, 0.604, 10.77], [9.834, 2.052, 18.012], [1.03, 6.113, 13.599], [6.456, 7.503, 5.321], [3.552, 1.555, 10.32], [8.645, 1.055, 10.631], [7.07, 8.876, 7.535], [6.439, 7.184, 11.312], [7.621, 6.406, 10.561], [7.558, 3.054, 9.751], [9.536, 4.436, 12.362], [4.286, 1.665, 11.768], [6.49, 8.395, 12.374], [3.097, 2.569, 7.712], [2.08, 8.963, 5.516], [1.762, 10.338, 6.346], [2.645, 7.499, 5.997], [8.332, 1.097, 6.996], [2.472, 10.2, 7.79], [7.482, 9.965, 5.176], [10.321, 6.966, 8.046], [8.416, 7.491, 9.707], [4.007, 6.961, 5.308], [0.925, 4.535, 9.384], [2.725, 8.822, 10.069], [2.395, 1.121, 5.592], [9.504, 9.706, 8.618], [4.86, 3.562, 9.571], [0.201, 0.15, 6.676], [9.241, 6.435, 6.924], [7.943, 5.784, 7.616], [9.168, 2.612, 10.04], [3.154, 8.936, 8.524], [3.788, 0.412, 12.636], [3.396, 2.82, 9.294], [5.884, 4.93, 5.023], [5.59, 3.362, 20.827], [5.593, 6.862, 20.82], [8.118, -0.132, 21.021], [0.317, 6.76, 18.707], [8.115, 6.867, 21.018], [4.334, -0.138, 22.404], [5.516, 0.059, 18.727], [9.584, 3.364, 22.416], [2.864, 6.859, 21.011], [4.395, 4.773, 18.218], [6.835, 5.165, 19.209], [0.343, -0.125, 20.823], [4.602, 1.892, 18.125], [1.583, 5.187, 19.204], [4.335, 3.36, 22.41], [4.23, 9.835, 14.18], [2.346, 8.662, 17.169], [5.624, 1.614, 22.784], [6.306, 2.686, 14.558], [0.34, 3.362, 20.833], [9.584, 6.865, 22.405], [7.993, 5.318, 17.47], [0.642, 3.397, 18.682], [3.184, 1.608, 22.839], [2.952, 8.905, 15.279], [1.382, 0.205, 16.629], [0.376, 8.617, 22.767], [9.295, 9.521, 17.307], [1.752, 8.613, 21.3], [0.342, 6.861, 20.822], [2.868, -0.135, 21.014], [3.185, 8.61, 22.825], [6.794, 1.574, 19.234], [9.918, 0.697, 16.708], [5.854, 3.342, 18.661], [7.048, 3.619, 17.117], [8.434, 5.12, 22.838], [9.587, -0.134, 22.408], [5.595, -0.128, 20.825], [1.748, 1.612, 21.313], [1.876, 5.561, 14.831], [5.624, 8.613, 22.772], [1.878, 1.764, 19.116], [7.0, 5.115, 21.31], [2.808, 1.453, 17.409], [8.116, 3.365, 21.03], [6.196, 4.248, 11.955], [3.186, 5.115, 22.836], [5.141, 6.556, 18.713], [7.003, 8.617, 21.308], [3.667, -0.462, 18.036], [8.407, 6.741, 15.972], [7.702, 8.368, 17.423], [6.557, -0.23, 16.955], [4.333, 6.86, 22.4], [1.748, 5.109, 21.312], [8.437, 8.616, 22.836], [2.836, 5.302, 16.534], [0.374, 5.117, 22.784], [7.0, 1.616, 21.315], [3.714, 7.147, 17.464], [4.232, 4.594, 15.227], [8.819, 7.152, 18.488], [6.404, -0.114, 14.16], [9.83, 4.838, 18.027], [6.388, 6.757, 17.24], [6.465, 8.68, 19.055], [1.466, 8.417, 19.072], [8.436, 1.615, 22.844], [5.624, 5.114, 22.776], [0.376, 1.612, 22.787], [2.864, 3.361, 21.027], [3.509, 6.416, 10.585], [4.117, 2.98, 12.72], [6.507, 5.597, 14.141], [6.489, 1.052, 15.43], [2.045, 7.261, 10.864], [8.318, 1.2, 15.56], [1.274, 6.884, 16.96], [8.88, 4.54, 13.859], [7.7, 8.026, 13.407], [8.315, 6.385, 14.129], [6.87, 9.788, 11.656], [5.359, 4.122, 13.776], [1.918, 7.196, 12.71], [4.56, 0.925, 15.635], [2.034, 3.408, 17.06]]}, "run_times": ["melt and quench of 2 cells with the learned potential PET-MAD, 64 runs (159 atoms): 2,509 to 5,052 s each on 4 vCPUs (AMD EPYC, Intel Xeon).", "r²SCAN relaxation, 128 runs (159 atoms): 104 to 680 s each on 16 vCPUs (AMD EPYC, Intel Xeon).", "HSE06 single point, 4 runs (159 atoms): 399 to 726 s each on 16 vCPUs (AMD EPYC)."]}